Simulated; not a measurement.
{"formula": "Co4RuGa5", "space_group": "P4/mmm", "property": "altermagnetism and spin splitting", "method": {"name": "r²SCAN", "program": "dft", "known_error": "Its classing of a given order agreed with a second analysis for all 137 antiferromagnets in our tests, so it is as sure as the calculated order and structure."}, "notes": ["The remaining notes are on the crystal's structure and ground state.", "r²SCAN puts the magnetic metals Cr, Fe and Co too low in energy beside many of their compounds, so one that has been made can seem unstable, most of all where that element is among its competing phases.", "r²SCAN can give a metal moments that are too large, or that the real one lacks, and can choose the wrong order."], "caution": "The crystal's structure or ground state is in some doubt; see the notes after the results.", "structure": {"cell": {"a": 2.912, "c": 14.257}, "sites": [["Co", "2g", 0, 0, 0.2072], ["Co", "2g", 0, 0, 0.4023], ["Ru", "1a", 0, 0, 0], ["Ga", "1d", 0.5, 0.5, 0.5], ["Ga", "2h", 0.5, 0.5, 0.1065], ["Ga", "2h", 0.5, 0.5, 0.3033]], "relaxed_in": "r²SCAN", "starting_structure": "a calculated one from the Alexandria database"}, "values": {"is_altermagnet": false, "largest_spin_moment_within_a_sphere_μB": 0.83}, "ground_state": {"method": "r²SCAN", "program": "dft", "energy_above_hull_meV_per_atom": 34, "magnetic_order": "antiferromagnetic"}, "notes_on_the_results": {"notes": ["In the calculated order, spins are opposed in all of the Co1–Co2 pairs at 2.78 Å and in all of the Co2–Co2 pairs at 2.79 Å. An element's sites are numbered as they come in the structure. The real crystal's pattern can be another.", "It isn't an altermagnet, since a translation takes one spin's atoms to the other's, which makes the two spins' bands the same at every k-point. None of the orders that were searched is one.", "The remaining notes are on the crystal's structure and ground state.", "In its magnetic order, a distortion strains the crystal by up to 1.5%, which is averaged out in the structure that is given."]}}